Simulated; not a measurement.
{"step": "AlBrCl2* → AlCl2* + Br*", "face": "D0₂₃-ZrAl₃(110)", "about": "Part of a network of reactions for the thermal atomic layer deposition of ZrAl3 on itself. The slab was cut from the crystal at rev-vdW-DF2's lattice (a = 4.007, c = 17.296 Å), and is 8.6 Å thick, with its lowest 57% of atoms held and Al outermost. In rev-vdW-DF2 it had the lowest surface energy of 26 endings of 5 low-index faces that aren't polar, each in its smallest cell, at chemical potentials midway between those of the film's equilibria with its two neighbouring solids. In rev-vdW-DF2's tests of this slab with Cl, CO and an adatom, a finer k-mesh than the energies' moved an energy of adsorption by up to 0.03 eV (1.9%), a wider cell (where the site was the same) by 0.01 eV (0.7%), and more held layers by 0.05 eV (3.6%), where the percentages are of those energies' mean size. The film is taken to be this form of the crystal, though it may grow in another, or be amorphous.", "method": "Plane-wave PAW DFT in our DFT code. rev-vdW-DF2 made the structures and vibrations, from starts that learned potentials proposed, and r²SCAN+rVV10, optB88-vdW and RPBE are single points on those structures. optB88-vdW is close kin to rev-vdW-DF2, so their agreement shows little, and RPBE has no dispersion, so it binds large fragments too weakly. A star marks what is adsorbed. Each fragment is alone in its cell on a clean face, where a film that grows is crowded and rough. Energies are electronic, with no zero-point energy unless they say so. The slab is Al66Zr18, with its lowest 48 atoms held, in a cell of 1.47 nm² by 25 Å, with a dipole correction. Its k-mesh is 2×2 shifted for structures and 3×3 shifted for energies, which are extrapolated from a Gaussian smearing of 0.2 eV. Each energy had a search for lower electronic states. rev-vdW-DF2's also tested for a magnet, and the other methods have spin only where it found one. Wavenumbers are with the slab held still, so by the reduced mass the stretch of a bond to one of its atoms is too low, by up to about half where that atom is much the lighter. Reactants and products are each at their lowest found, and apart, from runs that aren't among those timed here. Free molecules and solids were relaxed in rev-vdW-DF2 too, in cells and meshes of their own, and each method has one cutoff for them and the slab. Atoms count as bonded within 1.22 times the sum of their covalent radii plus 0.1 Å, and hollows of different stacking aren't told apart.", "search": "The learned potential PET-MAD began 18 scans and 40 guesses with the bonds half made, and refined the lowest, which it also tried at 24 other places. Another learned potential climbed from 32 copies of the lowest tops. DFT tried 3 of the lowest paths, and a lower one may exist. Moves between sites and conformers are taken to be faster than the step. One calculator jumped between all these structures, which is the likely cause of any warning on its trajectory's energy.", "known_errors": ["Against 15 barriers of small molecules on Ru, Rh, Ir and NiAl, derived from measurements (three are those of functionals that match molecular beams, one of them RPBE), the mean absolute error was 0.41 eV (46% of the mean size) in rev-vdW-DF2, 0.50 (55%) in r²SCAN+rVV10, 0.35 (39%) in optB88-vdW and 0.16 (18%) in RPBE. On average rev-vdW-DF2 put the 7 from the gas 0.56 eV (77%) too low, the 5 splittings on the surface 0.29 eV (31%) too low and the 3 recombinations 0.28 eV (22%) too high. In rev-vdW-DF2, 29 differences between them of over 0.2 eV (0.87 on average) were 58% off, and 86% had the right sign. So rev-vdW-DF2 missed our pass mark (0.2 eV and 25%, with differences under 50% off and 85% right in sign). RPBE met it. Trends between faces are barely tested. No measured case had a halogen, a precursor or a large ligand, or was on Mo or a silicide.", "In all 26 whole reactions that were checked against tabulated enthalpies (of metal halides, carbonyls and RuO₄), all four methods put the way from the gaseous precursor to the film too far uphill, by a mean 1.6 to 1.9 eV a molecule (47% to 57% of the mean size). Their spread doesn't show this error, and how it's shared among the steps is unknown.", "A random 162 steps were searched again on PET-MAD alone, about three times as hard and from another seed. In rev-vdW-DF2 its top was over 0.1 eV lower (about 14% of a typical barrier) in 24, and that much higher in 11. Only 10 of the lower ones were converged saddles that lead to the products, and those were at most 0.5 eV lower.", "As a test of the program alone, VASP made r²SCAN+rVV10 single points on the same structures for 1099 steps of smaller fragments without spin. Its barriers differed from our DFT code's by a mean 0.004 eV (0.6% of their mean size), and by at most 0.03."], "outcome": "The top is a saddle that was converged on DFT's forces, with a negative curvature along its mode. DFT relaxations from its two sides gave the structures before and after it. Those could stop at 0.05 eV/Å, so either may be a shelf and no true minimum.", "top_above_the_reactants_eV": {"rev-vdW-DF2": 0.06, "r²SCAN+rVV10": 0.09, "optB88-vdW": 0.08, "RPBE": 0.06, "range": "0.03 eV, of values near zero (0.03 eV without RPBE)"}, "top_above_the_free_molecule_eV": {"rev-vdW-DF2": -2.21, "r²SCAN+rVV10": -2.27, "optB88-vdW": -2.16, "RPBE": -1.33, "range": "0.94 eV, 47% of their mean size (0.11 eV without RPBE)", "signs": "agree"}, "reaction_energy_eV": {"rev-vdW-DF2": -0.07, "r²SCAN+rVV10": -0.04, "optB88-vdW": -0.05, "RPBE": -0.16, "range": "0.12 eV, of values near zero (0.03 eV without RPBE)", "signs": "agree"}, "rates": {"about": "By transition-state theory, at kT/h over the highest in free energy of the top and the two sides, with no tunnelling, diffusion or count of equivalent paths. Where two fragments meet, a constant is per site, and is to be multiplied by both coverages. The adsorbate's atoms vibrate harmonically on a rigid slab, with imaginary modes and those under 50 cm⁻¹ raised to that, which understates the entropy of what is loosely bound.", "°C": [200, 300, 400], "forward": {"rev-vdW-DF2_zero_point_change_to_the_top_eV": -0.01, "rev-vdW-DF2_prefactor_over_the_top_at_300_°C_per_s": "4.2e+12", "log10_rate_constant_per_s": {"rev-vdW-DF2": [12.1, 12.2, 12.3], "r²SCAN+rVV10": [11.8, 12.0, 12.1], "optB88-vdW": [11.8, 12.0, 12.1], "RPBE": [12.0, 12.2, 12.2], "range": [0.3, 0.2, 0.2], "range_without_RPBE": [0.3, 0.2, 0.2]}}, "backward": {"rev-vdW-DF2_zero_point_change_to_the_top_eV": 0.0, "rev-vdW-DF2_prefactor_over_the_top_at_300_°C_per_s": "1.1e+12", "log10_rate_constant_per_s": {"rev-vdW-DF2": [10.7, 10.9, 11.1], "r²SCAN+rVV10": [10.7, 11.0, 11.1], "optB88-vdW": [10.7, 10.9, 11.1], "RPBE": [9.7, 10.1, 10.4], "range": [1.0, 0.9, 0.7], "range_without_RPBE": [0.0, 0.1, 0.0]}}, "from_the_gas": {"about": "Of an ideal gas that is trapped at every collision, and then either leaves or takes this step, on 15 sites a nm².", "collisions_per_site_and_s_at_10_Pa": [6100.0, 5500.0, 5100.0], "log10_chance_per_collision": {"rev-vdW-DF2": [0.0, 0.0, 0.0], "r²SCAN+rVV10": [0.0, 0.0, 0.0], "optB88-vdW": [0.0, 0.0, 0.0], "RPBE": [0.0, 0.0, 0.0], "range": [0.0, 0.0, 0.0], "range_without_RPBE": [0.0, 0.0, 0.0]}}}, "in_rev-vdW-DF2": {"apart": {"AlBrCl2*": "Al to 4 Al and 1 Zr; Cl to 1 Al (×2)", "AlCl2*": "Al to 4 Al and 1 Zr; Cl to 1 Al", "Br*": "Br to 2 Al"}, "along_the_path": {"before": {"eV_against_the_top_on_the_structures_mesh": -0.02, "parting_Al1–Br2_Å": 2.61, "bonded": "Al to 3 Al and 1 Zr; Br to 1 Al; Cl to 1 Al (×2)"}, "top": {"eV_against_the_top_on_the_structures_mesh": 0.0, "parting_Al1–Br2_Å": 2.92, "bonded": "Al to 4 Al and 1 Zr; Br to 1 Al; Cl to 1 Al (×2)"}, "after": {"eV_against_the_top_on_the_structures_mesh": -0.15, "parting_Al1–Br2_Å": 3.8, "bonded": "Al to 4 Al and 1 Zr; Br to 2 Al; Cl to 1 Al"}}, "at_the_top": {"bonds_to_the_slab_Å": {"Al1–Zr(s)": [2.75], "Al1–Al(s)": [2.82, 2.93, 2.96, 3.15], "Br2–Al(s)": [2.47], "Cl3–Al(s)": [2.67], "Cl4–Al(s)": [2.62]}, "own_bonds_Å": {"Al1–Br2": 2.92, "Al1–Cl3": 2.24, "Al1–Cl4": 2.24}, "bader_charge_e": -1.37, "bader_charges_e": {"Al1": 1.09, "Br2": -0.76, "Cl3": -0.84, "Cl4": -0.85}, "work_function_eV": {"clean": 4.21, "with_it": 4.55}, "d_band_centre_of_the_bonded_atoms_when_clean_eV": 1.24, "largest_move_of_a_slab_atom_Å": 0.11, "wavenumbers_cm-1": "48i 42 45 73 95 111 116 139 165 189 379 415", "structure_Å": "Al1 0.00 0.00 1.25; Br2 -0.12 -2.73 2.30; Cl3 1.82 0.32 2.51; Cl4 -1.87 0.56 2.34; Zr(s) 0.19 0.07 -1.48; Al(s) 2.68 -0.36 0.07; Al(s) 0.74 -2.41 0.00; Al(s) -2.46 0.62 -0.21; Al(s) -0.38 2.68 -0.34"}}, "notes": ["No barrier was sought between the gas and its adsorbed state."], "run_times": ["a search for a fragment's poses with the learned potential PET-MAD (88 atoms): 478 s on 16 vCPUs (Intel Xeon).", "a search for a step's saddles with the learned potential PET-MAD (88 atoms): 418 s on 16 vCPUs (AMD EPYC).", "rev-vdW-DF2 search for a saddle and its ends in our DFT code, with the learned potential PET-MAD choosing the steps, 2 runs (88 atoms): 198 to 350 s each on 16 vCPUs (AMD EPYC).", "rev-vdW-DF2 relaxation of a slab in our DFT code (84 atoms): 34 s on 16 vCPUs (Intel Xeon).", "rev-vdW-DF2 single point on a slab in our DFT code, with a search for lower electronic states, 3 runs (84 to 88 atoms): 63 to 388 s each on 16 vCPUs (AMD EPYC, Intel Xeon).", "r²SCAN+rVV10 single point on a slab in our DFT code, with a search for lower electronic states, 2 runs (84 to 88 atoms): 99 to 142 s each on 16 vCPUs (AMD EPYC).", "optB88-vdW single point on a slab in our DFT code, with a search for lower electronic states, 2 runs (84 to 88 atoms): 56 to 69 s each on 16 vCPUs (AMD EPYC, Intel Xeon).", "RPBE single point on a slab in our DFT code, with a search for lower electronic states, 2 runs (84 to 88 atoms): 31 to 53 s each on 16 vCPUs (AMD EPYC, Intel Xeon).", "searches for saddles and their ends with a learned potential, and not DFT (88 atoms): 21 s on one shared H100.", "rev-vdW-DF2 force constants of an adsorbate by finite differences in our DFT code (88 atoms): 447 s on 16 vCPUs (AMD EPYC)."]}